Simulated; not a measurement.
{"formula": "Tl2InAt3", "space_group": "Immm", "property": "effective masses", "method": {"name": "r²SCAN+rVV10 without spin–orbit coupling or phonons, as the bare bands' conductivity masses, averaged over each edge's carriers at 300 K", "program": "The DFT code and BoltzTraP2 26.3.1", "known_error": "Without spin–orbit coupling, masses in compounds of Tl, Pb, Bi, Po or At can be far off, and in our tests on two lead chalcogenides were about four times the measured ones or more."}, "notes": ["A carrier's mass is the harmonic mean over directions.", "The distance to the next band is the least at one k-point, among the states within 0.1 eV of the edge.", "Spin–orbit coupling on its heavy atoms can change the masses markedly.", "Coordinates of k are in the reciprocal axes of the conventional cell.", "The remaining notes are on the crystal's structure and ground state.", "Nearly all the compounds of At from which the hull is built are copies of like elements' compounds, so a missing competing phase is likelier than usual.", "Spin–orbit coupling, left out unless a result names it, is strong in At. In our r²SCAN tests it raised four astatides' formation energies by 0.2 eV per At atom, lowered KAtF₄'s by as much, and narrowed the astatides' gaps by up to 0.9 eV.", "The ground state's two gaps alone don't show whether spin–orbit coupling has inverted the bands.", "The gap in r²SCAN+rVV10 is typically 20 to 30% too narrow, by our tests.", "With spin–orbit coupling a gap in r²SCAN+rVV10 is usually too narrow, unless the bands are inverted, so it needn't be nearer the real one than the gap without."], "caution": "Some of these results are doubtful; see the notes after them.", "values": {"electron_mass_mₑ": 0.25, "electron_density_of_states_mass_mₑ": 0.6, "effective_density_of_conduction_states_at_300_K_per_cm3": 1.2e+19, "conduction_bottom_at": "zone-boundary point k = (0, 0.5, 0.5)", "distance_to_the_next_conduction_band_eV": 0.87, "hole_mass_mₑ": 0.33, "hole_masses_by_direction_mₑ": {"along b": 0.25, "along c": 0.37, "along a": 0.41}, "hole_density_of_states_mass_mₑ": 0.63, "effective_density_of_valence_states_at_300_K_per_cm3": 1.3e+19, "valence_top_at": "zone-boundary point k = (0.5, 0.5, 0)", "distance_to_the_next_valence_band_eV": 0.82}, "structure": {"cell": {"a": 4.974, "b": 7.031, "c": 14.908}, "sites": [["Tl", "4i", 0, 0, 0.3323], ["In", "2a", 0, 0, 0], ["At", "2d", 0.5, 0, 0.5], ["At", "4j", 0.5, 0, 0.1646]], "relaxed_in": "r²SCAN+rVV10", "starting_structure": "a guess, made by putting other elements into another crystal's structure, with its cell estimated from like compounds, by learned potentials and a fit to DFT's volumes"}, "ground_state": {"method": "r²SCAN+rVV10", "program": "dft", "energy_above_hull_meV_per_atom": 29, "magnetic_order": "none"}, "notes_on_the_results": {"notes": ["The conduction band comes within 0.02 eV of its bottom at the zone-boundary point k = (0.5, 0.5, 0) too.", "Spin–orbit coupling may invert these bands, which would make these masses false."]}, "run_times": {"this_property": ["r²SCAN+rVV10 single point with band energies (6 atoms, 48 k-points, bands at 42 k-points): 34 s on 4 vCPUs (Intel Xeon).", "r²SCAN+rVV10 single point with band energies, 5 runs (6 atoms, 48 k-points): from 17 s (bands at 153 k-points) to 32 s (bands at 320 k-points) on 16 vCPUs (Intel Xeon), summing to 2.0 min.", "BoltzTraP2, band interpolation and Boltzmann transport (6 atoms, 2 bands, 677 irreducible k-points): 12 s on 4 vCPUs (AMD EPYC).", "Together these used 35 vCPU-minutes."]}}